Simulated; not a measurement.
{"property": "core-level binding energies and their shifts (XPS)", "surface": "bare Nb(110)", "species": "What this step leaves on the surface.", "step": "Dissociative adsorption, on bare Nb(110): MoCl₅ dissociates at its bond to Cl", "equation": "MoCl₅ → MoCl₄* + Cl*", "notation": "A star marks what is bound to the surface.", "molecules": ["MoCl₅, molybdenum pentachloride"], "structure_from": "r²SCAN+rVV10 in our DFT code relaxed it, after a search with a learned potential. In that functional the step's energy is -10.10 eV, where a negative one is downhill. That doesn't show that the step occurs, and the product may have lower forms.", "series": ["Core levels after a step on several surfaces: MoCl₅ dissociates at its bond to Cl, changing the surface", "Core levels after a step on bare Nb(110): MCl₅ dissociates at its bond to Cl, changing the central atom M", "Core levels after a step on bare Nb(110): a precursor of Mo dissociates at its bond to Cl, changing the rest of the precursor"], "slab": "The slab was cut from the bulk crystal, with 4 atomic layers. The lowest 2 are held at the bulk's places. Here its cell has 64 Nb, Mo and 5 Cl in all, on 1.23 nm², which makes 0.81 of the added species per nm².", "definition": "A binding energy is the energy that takes one electron out of that atom's core shell, with the other electrons relaxed and the nuclei held, as in the main line of an X-ray photoelectron spectrum (XPS). It counts from the Fermi level. For a shift from a gas, the clean face's work function is added. A shift is this line less the other, so that a positive one is a higher binding energy. Its initial-state part is the change in the depth of the shell's Kohn–Sham level without a hole, and its final-state part is the rest, which is negative where the hole is better screened. Satellites, multiplets and vibrations are left out.", "method": "Plane-wave PAW DFT in VASP 6.6.1, in r²SCAN, RPBE and PBEsol, all on that one structure, with a cutoff of 450 eV, real-space projectors, Gaussian smearing of 0.15 eV, a Γ-centred 3×3 mesh, and the Coulomb kernel cut off across the vacuum. The PAW files are Nb_sv, Mo_sv and Cl_GW. Each energy is the difference of two self-consistent total energies, with and without the hole (ΔSCF). The hole is spherical and has no spin, and the rest of the core is frozen. The runs have no spin. The electron goes to the Fermi level. Our own classical correction, for a charge and its mirror image with the calculated dipole, takes out the repulsion of the hole's periodic images. Charges are Bader's, from critic2, and count the hole's own. They're only a rough guide to a shift, since a hole makes its atom's basin swell, and the border between two atoms of one element moves easily. So a species' gain of Bader electrons overstates what the hole draws from the slab, most of all where its atom is bonded to the surface. A bond here is a distance within about 0.4 Å of the sum of two covalent radii.", "scale": "The calculation gives only differences, so each functional is made to match one measured line of each element, which no shift depends on: Mo 3d5/2 at 227.9 eV from the Fermi level in molybdenum (as given by the X-Ray Data Booklet); Cl 2p3/2 at 207.39 eV in HCl gas (as given by Beach, 1985); Nb 3d5/2 at 202.3 eV from the Fermi level in niobium (as given by the X-Ray Data Booklet).", "known_errors": "Our lab check was on faces of metals, clean and with atoms or small molecules. r²SCAN missed 19 measured shifts of the substrate's own top atoms by 0.07 eV on average, or 20% of their mean size (RPBE by 0.06 eV and PBEsol by 0.06 eV), and by 0.1 at most, and had the right sign in 15 of the 15 of 0.2 eV or more. It missed 34 binding energies by 0.20 eV on average, or 0.05% (RPBE by 0.26 eV and PBEsol by 0.27 eV), and by 0.7 at most. In a change of those from one species or surface to another it missed by 0.29 eV, or 23% of the changes' mean size. That met our own marks. It had no case like this one, with such a species on this sort of substrate, so these values' errors may be larger. A transition metal's own line in a compound is less sure: r²SCAN missed 6 measured shifts of Ti, Cr, Fe and Co between gases by 0.45 eV on average, or 18% (HSE06 by 0.30 eV). The scale of Mo is set in a metallic crystal, and carries over to other materials less well. On such scales r²SCAN's binding energies of gases were off from measurements by -0.1 to +0.1 eV for Sn, -1.2 to -0.3 eV for Ti, -1.1 to -0.3 eV for Cr, +0.3 to +0.4 eV for Fe and +0.2 to +0.9 eV for Co (at most 0.3%), and no other element was tested. A distance between such a line and another element's has that error too, and shifts between like compounds should be surer. On the molecules by which we chose the PAW files, r²SCAN's shifts differed on average from those of all-electron PySCF, whose whole core relaxes, by 0.17 eV for Mo (3%; 4 molecules; 0.04 eV in the final-state part alone), 0.09 eV for Cl (3%; 7 molecules; 0.03 eV in the final-state part alone) and 0.12 eV for Nb (5%; 2 molecules; 0.08 eV in the final-state part alone). In tests on Al, Cu or Ru, a line moved by 0.02 eV on average and 0.07 at most with the holes twice as far apart, at the same coverage (6 holes, in PBEsol); by 0.01 eV on average and 0.02 at most with a finer k-mesh (6 holes, in PBEsol); by 0.04 eV on average and 0.14 at most with a cutoff of 600 eV and exact projectors (6 holes, in r²SCAN). At the top of a tall species the holes' distance moved one by 0.11 eV. No thicker slab of a metal was tested. No shift of a surface species from a free molecule was checked against measurements, and such a one also has the error of the face's vacuum level. The lines are for this coverage, and include the field of the species in the other cells. In three PBEsol tests outside metals, a quarter of the coverage moved a line by 0.14 to 0.37 eV, or 14 to 27% of the species' change to the vacuum level. A line also depends on its structure: bonds 0.02 Å shorter moved one molecule's Hf 4f by 0.22 eV.", "doubts_on_the_structure": ["Each line's atom is described by its bonds in the structure that was used."], "substrate": {"about": "Its own lines are of a hole in a supercell of 64 atoms of the bulk crystal, at the slab's calculated lattice. The scales' crystals have lattices of their own, so even a pure metal's line can differ a little from the one that sets its scale.", "binding_energy_eV": {"Nb 3d5/2": {"r²SCAN": 202.26, "RPBE": 202.27, "PBEsol": 202.27}}, "clean_face's_work_function_eV": {"r²SCAN": 4.56, "RPBE": 4.36, "PBEsol": 4.61}, "work_function_with_the_species_in_r²SCAN_eV": 3.95}, "lines": [{"line": "Mo 3d5/2", "atom": "Mo1", "which_is": "Mo in Cl4Mo, bonded to 4 Cl, and to 4 Nb of the surface", "atoms_like_it_with_itself": 1, "bond_lengths_ang": {"Cl": [2.52, 2.52, 2.52, 2.52], "surface Nb": [2.58, 2.58, 2.92, 2.98]}, "height_over_the_clean_face's_outermost_heavy_atom_ang": 2.0, "binding_energy_eV": {"r²SCAN": 227.41, "RPBE": 227.43, "PBEsol": 227.45}, "shifts": [{"from": "free Mo(CO)6's Mo bonded to 6 C", "eV": {"r²SCAN": -2.89, "RPBE": -2.92, "PBEsol": -2.74}, "initial-state_part_in_r²SCAN_eV": 0.18, "final-state_part_in_r²SCAN_eV": -3.07}], "in_r²SCAN": {"bader_charge_without_and_with_the_hole_e": [0.44, 0.18], "species'_gain_of_bader_electrons_with_the_hole": 1.15, "correction_for_the_hole's_images_already_included_eV": 0.0}}, {"line": "Cl 2p3/2", "atom": "Cl2", "which_is": "Cl, bonded to 3 Nb of the surface", "atoms_like_it_with_itself": 1, "bond_lengths_ang": {"surface Nb": [2.57, 2.57, 2.64]}, "height_over_the_clean_face's_outermost_heavy_atom_ang": 2.0, "binding_energy_eV": {"r²SCAN": 199.55, "RPBE": 199.55, "PBEsol": 199.58}, "shifts": [{"from": "free HCl's Cl bonded to H", "eV": {"r²SCAN": -3.29, "RPBE": -3.48, "PBEsol": -3.21}, "initial-state_part_in_r²SCAN_eV": 0.89, "final-state_part_in_r²SCAN_eV": -4.18}], "in_r²SCAN": {"bader_charge_without_and_with_the_hole_e": [-0.74, -0.16], "species'_gain_of_bader_electrons_with_the_hole": 0.48, "correction_for_the_hole's_images_already_included_eV": 0.0}}, {"line": "Cl 2p3/2", "atom": "Cl3", "which_is": "Cl in Cl4Mo, bonded to Mo, and to 3 Nb of the surface", "atoms_like_it_with_itself": 4, "bond_lengths_ang": {"Mo": [2.52], "surface Nb": [2.64, 2.66, 2.74]}, "height_over_the_clean_face's_outermost_heavy_atom_ang": 2.1, "binding_energy_eV": {"r²SCAN": 200.02, "RPBE": 200.0, "PBEsol": 200.03}, "shifts": [{"from": "free HCl's Cl bonded to H", "eV": {"r²SCAN": -2.82, "RPBE": -3.03, "PBEsol": -2.75}, "initial-state_part_in_r²SCAN_eV": 1.46, "final-state_part_in_r²SCAN_eV": -4.28}], "in_r²SCAN": {"bader_charge_without_and_with_the_hole_e": [-0.72, -0.18], "species'_gain_of_bader_electrons_with_the_hole": 0.61, "correction_for_the_hole's_images_already_included_eV": 0.0}}, {"line": "Nb 3d5/2", "atom": "Nb4", "which_is": "surface Nb bonded to 10 Nb, and to Mo and 2 Cl of the species", "atoms_like_it_with_itself": 4, "bond_lengths_ang": {"Nb": "2.77 to 3.42", "species Mo": [2.58], "species Cl": [2.74, 2.74]}, "height_over_the_clean_face's_outermost_heavy_atom_ang": 0.0, "binding_energy_eV": {"r²SCAN": 202.79, "RPBE": 202.75, "PBEsol": 202.75}, "shifts": [{"from": "the substrate's own line", "eV": {"r²SCAN": 0.52, "RPBE": 0.48, "PBEsol": 0.48}, "initial-state_part_in_r²SCAN_eV": 0.49, "final-state_part_in_r²SCAN_eV": 0.03}], "in_r²SCAN": {"bader_charge_without_and_with_the_hole_e": [0.34, -0.23], "range_of_the_like_atoms'_initial-state_shifts_from_this_one_eV": [0.0, 0.39], "correction_for_the_hole's_images_already_included_eV": 0.0}}, {"line": "Nb 3d5/2", "atom": "Nb5", "which_is": "surface Nb bonded to 10 Nb, and to Cl of the species", "atoms_like_it_with_itself": 7, "bond_lengths_ang": {"Nb": "2.69 to 3.33", "species Cl": [2.66]}, "height_over_the_clean_face's_outermost_heavy_atom_ang": 0.0, "binding_energy_eV": {"r²SCAN": 202.67, "RPBE": 202.63, "PBEsol": 202.64}, "shifts": [{"from": "the substrate's own line", "eV": {"r²SCAN": 0.4, "RPBE": 0.37, "PBEsol": 0.37}, "initial-state_part_in_r²SCAN_eV": 0.51, "final-state_part_in_r²SCAN_eV": -0.11}], "in_r²SCAN": {"bader_charge_without_and_with_the_hole_e": [0.04, -0.49], "range_of_the_like_atoms'_initial-state_shifts_from_this_one_eV": [-0.01, 0.11], "correction_for_the_hole's_images_already_included_eV": 0.0}}], "agreement_of_the_functionals": {"shifts_whose_sign_they_agree_on": 5, "shifts_whose_sign_they_disagree_on": 0, "their_mean_span": "0.16 eV, or 8% of the shifts' mean size"}, "clean_face's_top_atoms'_binding_energies_in_r²SCAN_eV": ["Nb bonded to 10 Nb, 0.0 Å deep: 202.59", "Nb bonded to 14 Nb, 2.2 Å deep: 202.35"], "structure": {"about": "In Å, with z along the outward normal. The atoms with lines are numbered, and the rest of the species and the slab's nearest atoms follow.", "cell_ang": [[11.411, 0.0, 0.0], [-3.804, 10.758, 0.0], [0.0, 0.0, 19.0]], "atoms": ["Mo1 0.00 0.00 0.00", "Cl2 -4.34 3.07 -0.01", "Cl3 -0.50 2.47 0.12", "Nb4 -1.00 -1.39 -1.93", "Nb5 -0.05 4.11 -1.92", "Cl 0.51 -2.46 0.09", "Cl 2.49 0.34 0.09", "Cl -2.50 -0.35 0.12", "Nb -2.92 4.15 -1.86", "Nb -4.89 1.37 -1.86", "Nb 0.98 1.40 -1.93", "Nb 1.91 -1.35 -1.84", "Nb -1.86 1.32 -1.82", "Nb -5.82 4.11 -1.92", "Nb -0.02 -4.08 -1.96", "Nb 3.84 1.38 -1.96", "Nb -3.89 -1.32 -1.92", "Nb -0.89 6.66 -1.94", "Nb -1.93 -2.66 -4.20", "Nb -0.99 2.73 -4.18", "Nb -0.02 0.01 -4.19", "Nb 0.92 5.41 -4.24", "Nb 2.81 4.12 -2.01", "Nb -1.92 5.40 -4.21", "Nb 0.94 -2.70 -4.19", "Nb 1.88 6.74 -1.95", "Nb -2.90 0.03 -4.18", "Nb -2.94 -4.02 -2.01", "Nb 1.87 2.71 -4.20", "Nb -6.58 -1.38 -1.94"]}, "run_times": ["the ground state of a slab in VASP, in PBEsol and then RPBE and then r²SCAN (70 atoms): 2,164 s on 16 vCPUs (AMD EPYC).", "a core hole of a slab in VASP, in PBEsol and then RPBE and then r²SCAN, 5 runs (70 atoms): 2,370 to 4,187 s each on 16 vCPUs (AMD EPYC, Intel Xeon)."]}